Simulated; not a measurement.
{"formula": "C14H10N4O6Zn", "space_group": "P-1", "property": "orbital make-up of the electronic states", "method": {"name": "r²SCAN+rVV10, with Löwdin's projections of the states", "program": "our DFT code", "known_error": "In our tests on 61 crystals, our DFT code and VASP agreed within 0.05 eV on a centre and 1 point on a share nine times in ten, but another choice of orbitals often changes a share by 10 to 60% of itself, and typically moves a centre by 0.1 eV, or by 0.3 for an early metal's d and 0.7 for a metal's p."}, "notes": ["Our DFT code projects the states on free atoms' orbitals, made orthogonal by Löwdin's method, and our own script averages over energy, so counts and shares are approximate.", "A shell's centre is the mean energy of the middle 80% of its filled states, over all its element's atoms, and its marks are the means around their 10% and 90% points. Its count includes its share of the bonds, so a formally empty shell has one too.", "What a shell has below the lowest energy that is counted, as in the 2s bands of N, O and F, is left out, so its count can be short.", "In our tests against measurement (in arXiv:1505.05245 and arXiv:2007.11150), r²SCAN put the d states of Zn and Cd 1.6 to 3.2 eV too high.", "Energies are from the valence-band top, and states are counted down to −12 eV, or −17 for Zn 3d. A shell may have gaps between its marks, so its centre is a mean and needn't be a level. Weight in a distant band can pull a mark far out, and the centre too.", "The shares of the highest filled and the lowest empty state are means over any states that are degenerate with them. Those within 0.3 eV can differ, since a flatter band nearby can outweigh that state.", "The rest of the states lies in shells that aren't named, such as most elements' outer s, or in no orbital, as between the atoms. Most metals' empty p shells aren't projected on, so their neighbours' counts and shares take in part of that weight.", "The remaining notes are on the crystal's structure and ground state.", "In a crystal of molecules, the gap in r²SCAN+rVV10 was typically 35 to 45% narrower than by G₀W₀ in our tests."], "values": {"filled_shells": {"Zn 3d": {"electrons_per_atom": 10.0, "centre_eV": -3.68, "lower_mark_eV": -5.1, "upper_mark_eV": -1.6}, "C 2p": {"electrons_per_atom": 2.5, "centre_eV": -4.98, "lower_mark_eV": -9.4, "upper_mark_eV": -1.3}, "O 2p": {"electrons_per_atom": 4.8, "centre_eV": -3.1, "lower_mark_eV": -7.3, "upper_mark_eV": -0.5}, "N 2p": {"electrons_per_atom": 3.5, "centre_eV": -3.44, "lower_mark_eV": -7.1, "upper_mark_eV": -1.3}, "H 1s": {"electrons_per_atom": 0.6, "centre_eV": -6.19, "lower_mark_eV": -9.6, "upper_mark_eV": -3.2}}, "shares_within_0.3_eV_of_the_valence_band_top_percent": {"O 2p": 59, "Zn 3d": 15, "N 2p": 13, "C 2p": 5, "H 1s": 1, "the rest": 6}, "shares_within_0.3_eV_of_the_conduction_band_bottom_percent": {"C 2p": 65, "N 2p": 21, "O 2p": 10, "the rest": 3}, "shares_of_the_highest_filled_state_percent": {"O 2p": 65, "Zn 3d": 14, "N 2p": 12, "C 2p": 4, "H 1s": 1, "the rest": 5}, "shares_of_the_lowest_empty_state_percent": {"C 2p": 65, "N 2p": 21, "O 2p": 10, "H 1s": 1, "the rest": 4}}, "structure": {"cell": {"a": 4.945, "b": 6.396, "c": 12.417, "alpha": 91.75, "beta": 100.16, "gamma": 112.21}, "sites": [["Zn", "1a", 0, 0, 0], ["C", "2i", 0.0089, 0.7878, 0.2039], ["C", "2i", 0.035, 0.2814, 0.6935], ["C", "2i", 0.1592, 0.6865, 0.1337], ["C", "2i", 0.1608, 0.1753, 0.6305], ["C", "2i", 0.1826, 0.9391, 0.7773], ["C", "2i", 0.2286, 0.9965, 0.6722], ["C", "2i", 0.3422, 0.8672, 0.6119], ["O", "2i", 0.1803, 0.7571, 0.0397], ["O", "2i", 0.257, 0.5475, 0.1738], ["O", "2i", 0.4124, 0.2612, 0.0703], ["N", "2i", 0.071, 0.0479, 0.8377], ["N", "2i", 0.4289, 0.7545, 0.5651], ["H", "2i", 0.0329, 0.585, 0.3361], ["H", "2i", 0.2083, 0.2291, 0.5517], ["H", "2i", 0.2435, 0.807, 0.8132], ["H", "2i", 0.3852, 0.3952, 0.1008], ["H", "2i", 0.4302, 0.7013, 0.9728]], "relaxed_in": "r²SCAN+rVV10", "starting_structure": "a measured one from the Crystallography Open Database"}, "ground_state": {"method": "r²SCAN+rVV10", "program": "our DFT code", "energy_above_hull_meV_per_atom": 226, "magnetic_order": "none"}, "notes_on_the_results": {"notes": ["The remaining notes are on the crystal's structure and ground state.", "Its volume ends 6% smaller than in the measured structure from which it began. The calculation leaves out thermal and zero-point expansion."]}, "run_times": {"this_property": ["Our DFT code, r²SCAN+rVV10 single point with density of states (35 atoms, 90 k-points, 650-point k-mesh for the density of states): 66 s on 16 vCPUs (AMD EPYC)."]}}